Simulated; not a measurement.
{"formula": "RhPSe", "space_group": "Pca2_1", "property": "relaxed structure and formation energy", "method": {"name": "r²SCAN", "program": "dft", "known_error": "On compounds other than oxides and halides in our tests, it missed measured formation enthalpies by 0.06 eV per atom and volumes by 1.6% on average. Its competing phases and elements may have used any of our builds. Put on one zero, their energies agreed within 0.13 meV per atom in nine of ten, but about one magnetic run in fifty ended in another state."}, "notes": ["A learned potential took the relaxation's first steps, and DFT finished it. No distortion of lower symmetry was looked for, except any that an order of spins or orbitals brings, so the crystal may be unstable against one.", "The hull is built from a list of measured and predicted phases of these elements, in the same method. Most of those were relaxed by a learned potential and then loosely by DFT, which in a few left the potential's cell as it was.", "In our tests the cohesive energies of 22 transition metals missed by 0.4 eV per atom on average, and a compound carries its elements' errors in proportion.", "The formation energy is relative to fcc Rh, black P (measured enthalpies usually start from red P or else from white P, which lies higher) and trigonal Se.", "The gap in r²SCAN is typically 20 to 30% too narrow, by our tests."], "structure": {"cell": {"a": 5.82, "b": 5.879, "c": 5.797}, "sites": [["Rh", "4a", 0.0156, 0.2307, 0], ["P", "4a", 0.1143, 0.1262, 0.3794], ["Se", "4a", 0.1136, 0.6414, 0.1061]], "relaxed_in": "r²SCAN", "before_relaxation": {"source": "a calculated one from the Open Quantum Materials Database", "space_group": "Pca2_1", "cell": {"a": 5.855, "b": 5.907, "c": 5.833}, "sites": [["Rh", "4a", 0.0154, 0.2314, 0], ["P", "4a", 0.1152, 0.126, 0.3785], ["Se", "4a", 0.1141, 0.6412, 0.1064]]}}, "values": {"formation_energy_eV_per_atom": -0.757, "energy_above_hull_meV_per_atom": 0, "cohesive_energy_eV_per_atom": 4.54, "band_gap_eV": 1.25, "gap_is_direct": false, "least_direct_gap_eV": 1.72, "density_g_per_cm3": 7.13, "volume_Å3_per_atom": 16.53, "magnetic_order": "none", "dimensions_of_bonding": 3, "is_polar": true, "nearest_neighbours_Å": {"P–Se": 2.31, "Rh–P": 2.34}, "neighbours": {"Rh": "3 P (1 at 2.34 and 2 at 2.35 Å) and 3 Se (1 at 2.52, 1 at 2.53 and 1 at 2.56 Å) [RhP₃Se₃ octahedron, angles 82 to 97°]", "P": "1 Se at 2.31 Å and 3 Rh (1 at 2.34 and 2 at 2.35 Å)", "Se": "1 P at 2.31 Å and 3 Rh (1 at 2.52, 1 at 2.53 and 1 at 2.56 Å)"}, "shortest_distances_of_other_pairs_Å": {"Rh–Rh": 3.97}, "lowest_mixture_of_other_formulas": [{"formula": "RhP2", "space_group": "P2_1/c", "share_of_atoms": 0.5, "formation_energy_eV_per_atom": -0.741, "structure_is_from": "the Materials Project"}, {"formula": "RhSe2", "space_group": "Pnma", "share_of_atoms": 0.5, "formation_energy_eV_per_atom": -0.517, "structure_is_from": "the Materials Project"}], "energy_above_that_mixture_meV_per_atom": -128}, "measured": ["Measured on RhPSe (pyrite-type derivative): density 7.26 g/cm³ (298 K, ordered, X-ray density)."], "notes_on_the_results": {"notes": ["Through its 3 Se, Rh shares corners with 6 Rh (Rh–Se–Rh 114 to 116°). That count leaves out P.", "Another structure of this formula, one built by analogy with a form of CoPSe, in space group Pbca, lies 5 meV per atom above the crystal, which counts as a tie, and its volume is about 2% larger.", "The relaxed crystal is itself among the listed phases, one from Alexandria.", "No moments survive from a start with parallel spins.", "The band gap is indirect, from a point near k = (0.4, 0.4, 0) to a point near k = (0.4, 0.5, 0.4). The least direct gap lies at a point near k = (0.41, 0.37, 0.08). Here k is in the reciprocal axes of the conventional cell."]}, "run_times": {"relaxation_and_ground_state": ["The learned potential PET-MAD, first guess at the structure, which DFT may not use (12 atoms): 13 s on 4 vCPUs (AMD EPYC).", "r²SCAN single point, 2 runs (12 atoms): 18 s (54 k-points, spin-polarised) and 20 s (200 k-points) on 4 vCPUs (AMD EPYC).", "r²SCAN relaxation (12 atoms, 54 k-points, 6 steps): 20 s on 4 vCPUs (AMD EPYC).", "r²SCAN single point with band energies, 3 runs (12 atoms, 54 k-points): from 14 s (bands at 15 k-points) to 27 s (bands at 85 k-points) on 4 vCPUs (AMD EPYC), summing to 67 s.", "Together these used 9.2 vCPU-minutes."]}}